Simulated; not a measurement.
{"material": "P4₂/mnm MgF₂(100) on P6₃/mmc Co(10-11)", "what": "A dielectric film's permittivity, and the inverse capacitance of its ideal interface, calculated in r²SCAN+rVV10", "check_against_measurements": "The interface capacitance from this method failed its check against measurements, so it is only an ideal, abrupt interface's and shouldn't be taken for a real device's. On six measured capacitors it did worse than guessing, being about 60 m²/F too low for two of amorphous Al₂O₃, for which sapphire stood in, and from 7 too low to 9 too high for the others. The permittivities were far better than guessing, but also missed the bars that were set beforehand: the static one through a few crystals with soft modes, and the electronic one narrowly.", "cell": {"method": "Both lattices are from r²SCAN+rVV10 in VASP, and the electrode is strained to fit the film. This is the pair's smallest fit, whose faces needn't be those that would grow. The learned potential PET-MAD, with D3's dispersion, relaxed 32 placings and chose the endings and how the two lie. The potential has no spin, so it held the electrode rigid, with stand-ins for any Fe or Co. r²SCAN+rVV10 in our DFT code then relaxed the stack to 0.01 eV/Å, within any symmetry that it nearly had, and with the electrode's last 3 Å held where that potential left it. In DFT the electrode started as a ferromagnet. It wasn't searched for unstable modes, and nothing tests whether the two would react.", "film": {"bulk_lattice_lengths_A": [4.586, 4.586, 3.027], "atoms": 120, "thickness_between_outer_atoms_A": 22.5, "plane_at_the_interface_before_relaxing": "4 F"}, "electrode": {"bulk_lattice_lengths_A": [2.466, 2.466, 4.003], "atoms": 60, "thickness_between_outer_atoms_A": 9.9, "plane_at_the_interface_before_relaxing": "10 Co", "strain_in_the_plane": "+1.1% and −1.8%"}, "shortest_distance_across": "2.11 Å, from the electrode's Co to the film's F"}, "definitions": "The permittivity is along the film's normal. For a film of thickness t, 1/C per area is t/(ε ε₀) plus this one interface's inverse capacitance, and a capacitor's other interface adds its own. t counts from where the film would begin if all its atoms had the density of its middle, and each Å by which that plane is moved into the film adds 11.29/ε m²/F. A negative value only means that the film acts thinner than t. The added oxide thickness is the same quantity in Å of SiO₂. The electrode's imperfect screening is included. A small part of that, the Fermi level's rise within its bands, was worked out from its levels outside the program. Here t counts from 1.57 Å above the electrode's highest atom. Our DFT code's own output counts t from the input's dielectric_boundary, midway between the two sides, and lacks that small part, so it prints another value.", "with_relaxed_ions": {"method": "r²SCAN+rVV10, with electrons drawn in by a charged sheet over the film. The ions relax in its field, at 0 K, with the film free along its normal and in shear but clamped in its plane. Constant forces cancel those that the first relaxation left.", "program": "our DFT code", "no_value": "It ran out of memory."}, "with_frozen_ions": {"method": "r²SCAN+rVV10, on 4×4 k-points with 0.15 eV of Gaussian smearing. A charged sheet over the film draws in 3×10¹² electrons per cm², and the values come from a straight line through the potential's change in the film. The ions are frozen.", "program": "Our DFT code (PAW, 500 eV)", "known_error": "The permittivity was 5% too high on average, against 36 measured crystals. This inverse capacitance wasn't compared with measurements. A k-mesh twice as fine moved it by up to 0.3 m²/F on ten electrodes. VASP repeated it within 0.5 on five of the six stacks that had a value in both codes.", "moment_of_the_cell_bohr_magnetons": 109.1, "errors_from_the_lines_bend_and_any_leak_alone": {"permittivity": 0.0005, "inverse_capacitance_m2_per_F": 0.02}, "electronic_permittivity": 1.96, "inverse_interface_capacitance_m2_per_F": 1.4, "added_oxide_thickness_A": 0.5}, "bulk_crystal": {"method": "The dielectric response of the film's bulk crystal in r²SCAN+rVV10, along the film's normal, at 0 K and in a fixed cell", "program": "our DFT code", "known_error": "Against measurements, the electronic value was 5% too high on average (41 crystals). The static one was a median of 5% off (43), but up to 60% too high where a mode is soft, and over three times too high in rutile.", "pressure_at_this_lattice_GPa": 1.2, "static_permittivity": 5.29, "electronic_permittivity": 1.96}, "structure": {"about": "As relaxed above. The first 120 atoms are the film's.", "cell_in_the_plane_A": [[6.053, 4.586], [-6.053, 4.586]], "symbols": "F Mg F F Mg F F Mg F F Mg F F Mg F F Mg F F Mg F F Mg F F Mg F F Mg F F Mg F F Mg F F Mg F F Mg F F Mg F F Mg F F Mg F F Mg F F Mg F F Mg F F Mg F F Mg F F Mg F F Mg F F Mg F F Mg F F Mg F F Mg F F Mg F F Mg F F Mg F F Mg F F Mg F F Mg F F Mg F F Mg F F Mg F F Mg F F Mg F F Mg F Co Co Co Co Co Co Co Co Co Co Co Co Co Co Co Co Co Co Co Co Co Co Co Co Co Co Co Co Co Co Co Co Co Co Co Co Co Co Co Co Co Co Co Co Co Co Co Co Co Co Co Co Co Co Co Co Co Co Co Co", "positions_A": "-2.86 6.25 40.40; -1.34 6.88 39.44; 3.20 3.38 38.61; -1.34 5.61 37.97; -2.86 4.65 37.12; 4.71 3.70 36.24; -2.86 6.00 35.68; -1.34 6.94 34.80; 3.20 3.28 33.91; -1.34 5.57 33.38; -2.86 4.64 32.49; 4.71 3.72 31.60; -2.86 6.02 31.07; -1.34 6.94 30.18; 3.20 3.27 29.28; -1.34 5.57 28.76; -2.86 4.64 27.87; 4.71 3.72 26.98; -2.86 6.01 26.44; -1.34 6.94 25.55; 3.20 3.29 24.68; -1.35 5.59 24.11; -2.86 4.64 23.23; 4.71 3.69 22.39; -2.86 5.98 21.76; -1.34 6.96 20.92; 3.20 3.35 20.10; -1.34 5.69 19.40; -2.86 4.63 18.68; 4.77 3.61 17.87; 0.17 1.66 40.40; 1.68 2.29 39.44; 0.17 3.38 38.61; -4.37 5.61 37.97; 0.17 0.06 37.12; 1.68 3.70 36.24; 0.17 1.41 35.68; 1.68 2.35 34.80; 0.17 3.28 33.91; -4.37 5.57 33.38; 0.17 0.06 32.49; 1.68 3.72 31.60; 0.17 1.43 31.07; 1.68 2.35 30.18; 0.17 3.27 29.28; -4.37 5.57 28.76; 0.17 0.06 27.87; 1.68 3.72 26.98; 0.17 1.42 26.44; 1.68 2.35 25.55; 0.17 3.29 24.68; -4.37 5.59 24.11; 0.17 0.05 23.24; 1.69 3.69 22.39; 0.18 1.38 21.77; 1.68 2.38 20.92; 0.16 3.36 20.14; -4.37 5.69 19.40; 0.18 9.21 18.63; 1.62 3.61 17.87; 0.17 6.25 40.40; 1.68 6.88 39.44; 0.17 7.96 38.61; 1.68 5.61 37.97; 0.17 4.65 37.12; -4.37 3.70 36.24; 0.17 6.00 35.68; 1.68 6.94 34.80; 0.17 7.86 33.91; 1.68 5.57 33.38; 0.17 4.64 32.49; -4.37 3.72 31.60; 0.17 6.02 31.07; 1.68 6.94 30.18; 0.17 7.86 29.28; 1.68 5.57 28.76; 0.17 4.64 27.87; -4.37 3.72 26.98; 0.17 6.01 26.44; 1.68 6.94 25.55; 0.17 7.87 24.68; 1.68 5.59 24.12; 0.17 4.64 23.24; -4.37 3.68 22.39; 0.16 5.97 21.77; 1.68 6.93 20.92; 0.18 7.95 20.14; 1.69 5.66 19.38; 0.16 4.62 18.63; -4.33 3.64 17.92; 3.20 6.25 40.40; -1.34 2.29 39.44; -2.86 3.38 38.61; 4.71 5.61 37.97; 3.20 4.65 37.12; -1.34 3.70 36.24; 3.20 6.00 35.68; -1.34 2.35 34.80; -2.86 3.28 33.91; 4.71 5.57 33.38; 3.20 4.64 32.49; -1.34 3.72 31.60; 3.20 6.02 31.07; -1.34 2.35 30.18; -2.86 3.27 29.28; 4.71 5.57 28.76; 3.20 4.64 27.87; -1.34 3.72 26.98; 3.20 6.01 26.44; -1.34 2.35 25.55; -2.86 3.29 24.67; 4.71 5.59 24.12; 3.20 4.64 23.25; -1.34 3.68 22.39; 3.20 5.96 21.78; -1.35 2.34 20.92; -2.86 3.36 20.16; 4.70 5.66 19.38; 3.20 4.59 18.55; -1.38 3.64 17.92; -0.44 1.43 6.00; -0.44 8.14 6.32; 4.41 5.00 7.89; -1.65 7.13 8.21; -0.44 8.54 9.78; -0.44 6.12 10.11; -1.65 7.52 11.68; -0.42 0.53 12.00; -0.44 6.53 13.57; 4.43 4.13 13.88; -0.45 0.99 15.43; -0.50 7.73 15.84; -4.07 6.02 6.00; -4.07 3.56 6.32; -5.28 5.00 7.89; 0.78 7.13 8.21; -4.07 3.95 9.78; 1.98 6.13 10.10; 0.77 7.53 11.68; -4.06 5.10 12.02; 1.99 6.54 13.54; -5.28 4.08 13.96; -4.08 5.52 15.45; 1.95 7.69 15.89; -1.65 6.02 6.00; -1.65 3.56 6.32; -2.86 5.00 7.89; -2.86 2.54 8.21; -1.64 3.95 9.78; -1.64 1.54 10.10; -2.86 2.95 11.67; -1.65 5.10 12.02; -1.65 1.96 13.54; -2.86 4.07 13.98; -1.63 5.52 15.45; -1.61 3.10 15.89; 3.20 6.02 6.00; 3.20 3.56 6.32; 1.99 5.00 7.89; 1.99 2.54 8.21; 3.20 3.95 9.79; -2.86 6.12 10.11; 1.99 2.93 11.68; 3.20 5.12 11.99; -2.86 6.52 13.58; 1.97 4.13 13.88; 3.20 5.58 15.40; 3.20 3.13 15.64; 0.78 6.02 6.00; 0.78 3.56 6.32; -0.44 5.00 7.89; -0.44 2.54 8.21; 0.78 3.95 9.78; 0.78 1.54 10.11; -0.43 2.94 11.68; 0.76 5.11 12.00; 0.78 1.94 13.57; -0.44 4.08 13.96; 0.79 5.58 15.43; 0.83 3.14 15.84"}, "run_times": ["structure search with the learned potential PET-MAD and D3 (180 atoms): 318 s on 16 vCPUs (AMD EPYC).", "r²SCAN+rVV10 relaxation of the stack in our DFT code (180 atoms): 2,191 s on 32 vCPUs (AMD EPYC).", "r²SCAN+rVV10 gating of the stack with frozen ions in our DFT code (180 atoms): 1,841 s on 60 vCPUs (Intel Xeon).", "r²SCAN+rVV10 gating of the stack in our DFT code, with no result: 3,034 s on 60 vCPUs (AMD EPYC).", "r²SCAN+rVV10 dielectric response of the bulk crystal in our DFT code (6 atoms): 23 s on 16 vCPUs (AMD EPYC)."]}